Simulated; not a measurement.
{"formula": "Ca4SbNTe", "space_group": "Cmcm", "property": "band gap under pressure", "method": {"name": "r²SCAN+rVV10, from cells of slightly less and more volume with the shape and atoms relaxed, at 0 K", "program": "dft", "known_error": "In our tests of r²SCAN on nine mostly stiff crystals without moments, the gap's dE/d ln V was on average 1.0 eV from the measured one and its dE/dP 7 meV per GPa, though a soft crystal's error per GPa can be many times that."}, "notes": ["The slopes leave out spin–orbit coupling, which can change them.", "The remaining notes are on the crystal's structure and ground state.", "Without spin–orbit coupling, a narrow gap in r²SCAN+rVV10 of a compound of Sb, Te, Hg or Tl can be too wide as well as too narrow.", "With spin–orbit coupling a gap in r²SCAN+rVV10 is usually too narrow, so it needn't be nearer the real one than the gap without."], "structure": {"cell": {"a": 6.736, "b": 15.875, "c": 6.74}, "sites": [["Ca", "4c", 0, 0.0919, 0.25], ["Ca", "4c", 0, 0.403, 0.25], ["Ca", "8d", 0.25, 0.25, 0], ["Sb", "4c", 0, 0.8916, 0.25], ["N", "4c", 0, 0.2513, 0.25], ["Te", "4c", 0, 0.606, 0.25]], "relaxed_in": "r²SCAN+rVV10", "starting_structure": "a calculated one from the Alexandria database"}, "values": {"gap_slope_with_pressure_meV_per_GPa": -46.4, "gap_slope_with_log_volume_eV": 2.42, "least_direct_gap_slope_with_log_volume_eV": 1.91, "hydrostatic_bulk_modulus_GPa": 52.1}, "ground_state": {"method": "r²SCAN+rVV10", "program": "dft", "energy_above_hull_meV_per_atom": 26, "band_gap_eV": 0.97, "band_gap_with_spin_orbit_eV": 0.85, "magnetic_order": "none"}, "notes_on_the_results": {"notes": ["With 2% less and more volume (steps of 0.02 in ln V), and the shape and atoms relaxed, the pressure changes by +1.09 and −1.00 GPa, which is a bulk modulus of 52.1 GPa. Each 1% of volume changes a by 0.33%, b by 0.33% and c by 0.33%.", "The r²SCAN+rVV10 gap changes by −50 meV when squeezed and by +47 meV when stretched, so dE/d ln V is 2.42 eV and dE/dP is −46.4 meV per GPa.", "The least direct gap changes by −40 meV when squeezed and by +37 meV when stretched, so its dE/d ln V is 1.91 eV and its dE/dP is −36.7 meV per GPa."]}, "run_times": {"this_property": ["r²SCAN+rVV10 relaxation in a fixed cell, 6 runs (14 atoms, 120 k-points): from 10 s (1 step) to 18 s (4 steps) on 16 vCPUs (AMD EPYC), summing to 90 s.", "r²SCAN+rVV10 single point with band energies, 3 runs (14 atoms, bands at 53 k-points): from 11 s (72 k-points) to 12 s (36 k-points) on 16 vCPUs (AMD EPYC), summing to 35 s.", "Together these used 33 vCPU-minutes."]}}